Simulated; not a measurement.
{"formula": "PbOsO3", "space_group": "Fd-3m", "property": "dilute substitutional solute", "of": {"solute": "Cu"}, "method": {"name": "r²SCAN supercell, relaxed in a fixed cell and corrected for its strain", "program": "dft", "known_error": "In pure non-magnetic metals, plain r²SCAN missed 22 measured heats of solution by 0.13 eV on average and up to 0.5, 32 changes of volume by 0.6 Å³ and up to 3.8, with transition metals' the worst, and 18 bindings with a vacancy by 0.07 eV and up to 0.2, and all three heats at saturation were 0.3 to 0.7 eV too high; no compound was checked; no magnet was checked in this functional."}, "notes": ["One atom of Cu took the place of one of Os or Pb or O in an antiferromagnetic supercell of 80 atoms that repeats every 10.3 Å, and the atoms were relaxed in the fixed cell. Each of five unlike sites was calculated.", "The values leave out spin–orbit coupling.", "The remaining notes are on the crystal's structure and ground state.", "Without a U, r²SCAN can turn an insulating oxide or halide with moments into a metal.", "The magnetic orders were compared without spin–orbit coupling, which is strong on Os, and can change which is lowest.", "r²SCAN can give a metal moments that are too large, or that the real one lacks, and can choose the wrong order."], "caution": "Some of these results are doubtful; see the notes after them.", "values": {"replaces": "Os", "heat_of_solution_from_its_element_eV": 0.01, "chemical_potential_of_the_replaced_atom_for_that_heat_from_its_element_eV": 0.0, "heat_of_solution_at_saturation_eV": 0.01, "change_of_volume_Å3_per_solute_atom": 1.7, "solute_moment_μB": 0.5}, "structure": {"origin_choice": 2, "cell": {"a": 10.342}, "sites": [["Pb", "16c", 0, 0, 0], ["Os", "16d", 0.5, 0.5, 0.5], ["O", "48f", 0.4308, 0.125, 0.125]], "relaxed_in": "r²SCAN", "starting_structure": "a calculated one from the Materials Project"}, "ground_state": {"method": "r²SCAN", "program": "dft", "energy_above_hull_meV_per_atom": 71, "magnetic_order": "antiferromagnetic"}, "notes_on_the_results": {"notes": ["Its heat of solution on Os is 0.01 eV, counted from fcc Cu (space group Fm-3m). By these energies the host lies above a mixture of other phases, and so can't grow in equilibrium. The conditions that those would set stand in for its growth, with a chemical potential, counted from the element at 0 K, of 0.00 eV for Os. The heat would be 0.88 eV on Pb, 4.01 eV on O, 4.02 eV on O and 4.03 eV on O. None of the compounds of Cu that were calculated would form first in that growth, so the heat at saturation is the same. With little or no cost even then, it may dissolve far beyond the dilute limit, or form a compound that isn't listed. The host lies 71 meV per atom above its competing phases of other formulas, and is taken as level with them for the chemical potentials, which is a convention: setting them by the host and some of those phases could move a heat by many times that much.", "With the Cu on Os, relaxing moves the nearest atoms: 6 O by 0.09 Å outwards on average. The Cu stays on the site, and as nearest neighbours has 6 O at 2.04 to 2.06 Å. By the cell's stress and the host's bulk modulus, each atom of Cu would swell the crystal by 1.7 Å³, or 13% of a mean atom's volume. The Cu has a moment of 0.50 μB. A real solute's may fluctuate or be screened, which this calculation can't show, and its size and heat depend on it. The cell has a net moment of 3.03 μB, along the solute's.", "On Pb the Cu would change the volume by −3.8 Å³, ends 1.28 Å off the site, has next to no moment, and has 1 O at 2.04 Å. On O it would change the volume by +6.0 Å³, ends 0.97 Å off the site, has next to no moment, and has 2 Os at 2.46 Å, 2 Pb at 2.51 Å and 4 O at 2.76 to 2.81 Å. On O it would change the volume by +6.6 Å³, ends 1.04 Å off the site, has next to no moment, and has 2 Os at 2.46 Å, 2 Pb at 2.51 Å and 4 O at 2.76 Å. On O it would change the volume by +7.2 Å³, ends 0.81 Å off the site, has next to no moment, and has 2 Os at 2.45 Å, 2 Pb at 2.52 Å and 4 O at 2.78 Å.", "No site between the atoms was calculated. Each cell was relaxed again after the Cu had been pushed 0.3 Å off its place, so that no symmetry could hold it. That lowered the cell's energy by 0.29 eV for the lone Cu on Pb, and the results above are for that form. A lower form may still have been missed. Zero-point motion and the entropy of vibrations are left out.", "The remaining notes are on the crystal's structure and ground state.", "In its magnetic order, a distortion shifts atoms by up to 0.06 Å, which is averaged out in the structure that is given."]}, "run_times": {"this_property": ["Choice of a supercell: 3 s on 16 vCPUs (Intel Xeon).", "r²SCAN single point, 21 runs (spin-polarised): from 40 s (40 atoms, 256 k-points) to 22 min (80 atoms, 128 k-points) on 16 vCPUs, summing to 2.2 h.", "r²SCAN relaxation in a fixed cell, 16 runs (80 atoms, 3×3×3 k-mesh, spin-polarised): from 3.0 min (6 steps) to 15 min (11 steps) on 16 vCPUs (Intel Xeon), summing to 2.1 h.", "Together these used 68 vCPU-hours.", "Its runs, timed or not, include those on the perfect crystal, but not any shared ones behind its elements' energies and its competing phases."]}}